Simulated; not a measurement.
{"formula": "Sc3SbO7", "space_group": "C222_1", "property": "dielectric response", "method": {"name": "r²SCAN perturbation theory, at 0 K", "program": "dft"}, "notes": ["The indices and the reflectance, at normal incidence, hold well below the gap and above the vibrations, and the polarisability is by Clausius and Mossotti's relation. A single permittivity is a mean over directions, and the single index and the reflectance follow from the mean electronic permittivity. The principal indices are listed lowest first, and the birefringence is their spread.", "Tensors have x along a and y in the plane of a and b, and a Born tensor is that of the atom at its site's listed position, with a row for each direction of the field. An element's sites are numbered in the structure's order.", "The listed frequencies are harmonic, at Γ and transverse, with each degenerate set given once, and a negative one is imaginary. Stability away from Γ wasn't calculated.", "The values leave out spin–orbit coupling.", "The remaining notes are on the crystal's structure and ground state.", "The gap in r²SCAN is typically 20 to 30% too narrow, by our tests."], "structure": {"cell": {"a": 7.142, "b": 9.998, "c": 7.087}, "sites": [["Sc", "4a", 0.0268, 0, 0], ["Sc", "8c", 0.2326, 0.2635, 0.7546], ["Sb", "4a", 0.5009, 0, 0], ["O", "4b", 0, 0.1282, 0.25], ["O", "4b", 0, 0.5812, 0.25], ["O", "4b", 0, 0.857, 0.25], ["O", "8c", 0.1942, 0.3681, 0.0399], ["O", "8c", 0.2096, 0.3755, 0.4679]], "relaxed_in": "r²SCAN", "starting_structure": "a calculated one from the Alexandria database"}, "values": {"static_permittivity": null, "electronic_permittivity": 4.39, "ionic_permittivity": null, "refractive_index": 2.1, "principal_refractive_indices": [2.087, 2.095, 2.105], "birefringence": 0.019, "reflectance_below_the_gap": 0.125, "electronic_polarisability_Å3_per_formula_unit": 16.0, "static_permittivity_tensor": null, "electronic_permittivity_tensor": [[4.39, 0, 0], [0, 4.43, 0], [0, 0, 4.35]], "born_charges_e": [{"site": "Sc1", "mean": 3.9, "tensor": [[3.51, 0, 0], [0, 3.84, -0.12], [0, -0.02, 4.35]]}, {"site": "Sc2", "mean": 3.89, "tensor": [[3.81, 0.31, -0.21], [0.39, 4.02, 0.01], [-0.08, 0.05, 3.84]]}, {"site": "Sb", "mean": 4.89, "tensor": [[5.16, 0, 0], [0, 4.89, 0.34], [0, 0.56, 4.62]]}, {"site": "O1", "mean": -2.64, "tensor": [[-2.76, 0, 0.13], [0, -2.5, 0], [0.16, 0, -2.67]]}, {"site": "O2", "mean": -2.27, "tensor": [[-1.83, 0, -0.04], [0, -2.2, 0], [0, 0, -2.78]]}, {"site": "O3", "mean": -2.62, "tensor": [[-2.89, 0, 0.14], [0, -2.69, 0], [0.13, 0, -2.28]]}, {"site": "O4", "mean": -2.26, "tensor": [[-2.1, 0.52, -0.2], [0.44, -2.35, 0.21], [-0.23, 0.35, -2.33]]}, {"site": "O5", "mean": -2.26, "tensor": [[-2.3, 0.22, 0.11], [0.18, -2.34, -0.19], [0.18, -0.35, -2.14]]}], "infrared_active_frequencies_cm-1": [-89, 111, 114, 132, 159, 163, 173, 188, 191, 194, 225, 231, 235, 247, 255, 257, 266, 269, 271, 281, 295, 299, 319, 337, 347, 355, 368, 369, 373, 382, 394, 396, 403, 470, 483, 490, 495, 517, 520, 545, 554, 647, 665, 704, 720, 742, 746, 842, 880], "permittivity_that_each_adds": null, "other_optical_frequencies_cm-1": [128, 148, 199, 225, 308, 316, 332, 353, 380, 419, 486, 555, 706, 788], "highest_polar_longitudinal_frequency_cm-1": 880}, "ground_state": {"method": "r²SCAN", "program": "dft", "energy_above_hull_meV_per_atom": 58, "magnetic_order": "none"}, "notes_on_the_results": {"notes": ["The static permittivity is too unsure to count as a result. A vibration at Γ is imaginary, at 89i cm⁻¹, so in r²SCAN the crystal would distort, unless zero-point motion or heat holds it. The ions' response holds only at a minimum. Moving the atoms along the vibration at 89i cm⁻¹ would lower the space group to P2_1. From the electrons and the real vibrations alone, the static permittivity would be 22.5 along a, 29.0 along b and 20.2 along c, with a mean of 23.9. That leaves out a polar vibration that came out imaginary or at zero, so a real crystal's value may be far higher for a field along that vibration's dipole.", "The lowest optical vibration's kinetic energy is 80% Sc and 17% O, and the highest one's 98% O.", "By site, the lowest vibration's kinetic energy is 79% Sc1 and 14% O3."], "on_the_method": {"known_error": "In our tests against measurements, in r²SCAN, electronic permittivities under 5, in transition metals' compounds, were typically 10% off (4 crystals)."}}, "run_times": {"this_property": ["r²SCAN DFPT Γ-point phonons, permittivity and Born charges with their ground state (22 atoms, 48 k-points, further k-points of its own for the field's response): 3.4 min on 16 vCPUs (Intel Xeon)."]}}